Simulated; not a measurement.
{"formula": "MgRhCuAg", "space_group": "F-43m", "property": "Bader charges", "method": {"name": "r²SCAN, with Bader's analysis of the density", "program": "our DFT code", "known_error": "In our tests on over 100 crystals, our DFT code's and VASP's mean charges of an element differed by 0.01 e in the median, and by about 0.3 e at most, in perchlorates, where our DFT code's match a calculation with all the electrons."}, "notes": ["A Bader charge is not an oxidation state: in a salt it's usually smaller, and in an alloy it also counts how the atoms share the space.", "Our own script averages the atoms' charges, and gives any maximum of the density on a bond between two like atoms of a non-metal or metalloid to those atoms.", "Electrons between the atoms, as in an electride, count as an atom's unless the density has a maximum there."], "structure": {"cell": {"a": 6.146}, "sites": [["Mg", "4a", 0, 0, 0], ["Rh", "4c", 0.25, 0.25, 0.25], ["Cu", "4b", 0.5, 0.5, 0.5], ["Ag", "4d", 0.75, 0.75, 0.75]], "relaxed_in": "r²SCAN", "starting_structure": "a calculated one from the Alexandria database"}, "values": {"mean_charges_e": {"Mg": 1.59, "Rh": -1.02, "Cu": -0.01, "Ag": -0.56}, "mean_basin_volumes_Å3": {"Mg": 5.2, "Rh": 21.0, "Cu": 12.8, "Ag": 19.0}}, "ground_state": {"method": "r²SCAN", "program": "our DFT code", "energy_above_hull_meV_per_atom": 92, "magnetic_order": "none"}, "run_times": {"this_property": ["Our DFT code, r²SCAN single point with Bader charges (4 atoms, 15×15×15 k-mesh): 12 s on 4 vCPUs (AMD EPYC)."]}}